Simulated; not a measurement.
{"property": "binding of a point defect to a dislocation", "host": "AlAs", "host_structure": "zinc-blende", "dislocation": "90° Shockley partial", "burgers_vector": "1/6⟨112⟩, 2.32 Å long", "line": "⟨110⟩", "glide_plane": "{111}", "core": "As core", "form": "glide set, with the double-period reconstruction", "defect": "Zn in place of Al", "series": ["Substitutes for Al, and its vacancy, at the 90° Shockley partial (As core; double period) in AlAs, by defect", "Zn in place of Al at the dislocations of AlAs, by dislocation"], "definition": "The defect's energy in the perfect crystal less that at its best place found at the core, each over the same cell without it, so that a positive value means attraction. The defect is defined by the atoms added and removed, and may take any shape. The main value has the Fermi level at the middle of each method's own gap, and on each side the charge that HSE06 makes stable there, among those found. The cores' own bands keep their filling.", "cell": "A periodic cell of 576 atoms, 16.1 Å long along the line, has two straight dislocations of opposite sign, joined by a ribbon of intrinsic stacking fault. Each lies 20 Å from the nearest other, and the cell was strained to cancel its mean stress, except along the line. The two cores are chemically unlike, and can carry opposite charges, which shifts each one's electrostatic potential. One dislocation takes the defect.", "method": "Plane-wave PAW DFT in our DFT code, at 0 K, with no vibrations or spin–orbit coupling. Every run has a cutoff of 330 eV (the middle of its fade, and below the program's default for many elements), with our DFT code's larger frozen core for As, and Gaussian smearing of 0.01 eV. r²SCAN relaxed the structures, at its own lattice. The values in HSE06 and a dielectric-dependent r²SCAN hybrid (12.1% exact exchange, which is 1/ε∞ in r²SCAN) are single points on those. Each supercell's energy follows our DFT code's search for lower electronic states, magnetic ones included. The reference is a perfect supercell of 576 atoms with the same length along the line. Forces are under 0.02 eV/Å, at the k-point (¼, ¼, ¼). Charged cells have Kumagai and Oba's correction, with r²SCAN's static permittivity (a mean of 10.3), and the two cells are aligned by the potential at the atoms farthest from the cores. A charge counts only where our own test finds its carriers bound to the defect, and not spread through the cell or along a core. A carrier that only a hybrid's own relaxation would trap is missed.", "search": "At the core the learned potential PET-MAD made 65 relaxations, from unlike sites and from random leaps. At each charge of the main search another learned potential relaxed 45 starts. DFT relaxed 21 structures: the lowest of those and some sites picked for their strain or bonding, and at other charges its own lowest and some with a bond opened. The perfect crystal was searched likewise, with 6 in DFT.", "known_errors": "This kind of calculation missed its small check against measurements. In Si, r²SCAN binds neutral O 44% and neutral B 90% more strongly than measured, and neutral Au 53% more weakly, though measurements average over sites. A weaker check of sites, mostly against images of nitride alloys, passed with 9 of 10: in eight cases in GaN, AlN and diamond (four from one experiment) r²SCAN puts the solute on the observed side of the core, as its size alone would, and in GaN it picks the dislocation that gathers more Al, but not the one that gathers more Mg. Binding energies in other hosts, and the charge levels, are unchecked. In 15 repeats, a cell with 1.8 times the atoms changed r²SCAN's binding by 0.025 eV (3%) on average, and by up to 0.08 eV (20%) for a charged dopant in GaAs. In 5, a longer line changed it by 0.016 eV (1%) on average. In 29 random cases, two searches from different seeds, one twice as wide and neither with exchanges of atoms, gave main values within 0.05 eV in 25. For a vacancy and an interstitial in SiC they differed by 0.6 and 0.7 eV (19 and 66%). In 6 cases the energy at some charge differed by over 0.1 eV, so the other charges and the levels are less sure. On 67 bindings in 14 semiconductors, r²SCAN in VASP differed by 0.024 eV (2%) on average, and at most by 0.18 eV (43%), for Cu in InP. That leaves out five in which VASP ended in another spin state, and those in which it gave no value. In 58 tests of r²SCAN, PBEsol and RPBE on small cells, these settings gave forces within 0.5% of those at 600 eV with the default cores.", "doubts": ["A charged defect's binding here includes the electrostatic potential of a charged line, which depends on the distance to the other core, and in a real crystal on its screening."], "charge": {"at_the_core": -1, "in_the_perfect_crystal": -1}, "binding_energy_eV": {"r²SCAN": 0.66, "HSE06": 0.69, "dielectric-dependent r²SCAN hybrid": 0.69}, "agreement": "All find attraction. They span 0.03 eV, or 4% of their mean size.", "by_charge": {"+1": {"r²SCAN at the core": "changes the other dislocation's bonds, probably by passing carriers to it", "r²SCAN in the perfect crystal": "leaves holes in a band"}, "0": {"r²SCAN at the core": "leaves holes in a band", "r²SCAN in the perfect crystal": "4 As at 2.44–2.47 Å, 0.9 μB"}, "−1": {"r²SCAN at the core": "4 As at 2.45–2.54 Å, 0.0 μB", "r²SCAN in the perfect crystal": "4 As at 2.45 Å, 0.0 μB", "binding_eV": {"r²SCAN": 0.66, "HSE06": 0.69}}, "−2": {"r²SCAN at the core": "4 As at 2.45–2.55 Å, 1.0 μB, but not stable while the clean core is neutral, so the core itself may hold these carriers", "r²SCAN in the perfect crystal": "not calculated"}, "−3": {"r²SCAN at the core": "4 As at 2.39–2.58 Å, 0.0 μB, but not stable while the clean core is neutral, so the core itself may hold these carriers", "r²SCAN in the perfect crystal": "not calculated"}}, "charge_levels": {"about": "Transitions between the charges that count, in eV above the perfect crystal's valence edge, so with no shallow, hydrogen-like ones. HSE06 has only the charges that r²SCAN makes stable in or near its gap, at the core or in the crystal. The core's are given only within the window in which the clean core stays neutral, as judged by the clean array's bands and by opening a bond to trap two carriers. Here it's narrowed by a deeper trap, which separate runs found by relaxing a guest's charged form without the guest.", "r²SCAN": {"crystal's_gap": 1.81, "in_the_perfect_crystal": {"0/−1": 0.1}, "window": [0.78, 0.96], "at_the_core": "none found", "binding_eV_with_the_Fermi_level_at_the_window's_ends": [0.66, 0.66]}, "HSE06": {"crystal's_gap": 2.09, "in_the_perfect_crystal": {"0/−1": 0.12}, "window": [0.77, 1.23], "at_the_core": "none found", "binding_eV_with_the_Fermi_level_at_the_window's_ends": [0.69, 0.69]}}, "by_place": {"about": "r²SCAN's binding at each unlike place that it relaxed, with the charge −1 there and in the perfect crystal.", "columns": ["x from the core's middle (Å)", "y", "the clean site's volume (% over the crystal's)", "nearest atoms", "binding (eV)"], "rows": [[-0.5, 0.6, 2.6, "4 As at 2.45–2.54 Å", 0.66], [1.0, 0.7, 2.5, "4 As at 2.44–2.51 Å", 0.65], [-3.7, 0.6, 4.8, "4 As at 2.42–2.56 Å", 0.56], [4.2, 0.6, 5.1, "4 As at 2.41–2.58 Å", 0.55], [-2.1, -6.2, -3.6, "4 As at 2.41–2.42 Å", 0.08], [-11.3, -9.3, 0.0, "4 As at 2.45–2.46 Å", -0.01, "between the dislocations"]]}, "structures_in_r²SCAN": {"about": "Of the main states. Atoms are given in Å from the guest, with z along the line, and at the core y normal to {111}. The crystal's nearest neighbours are 2.46 Å apart. A Löwdin charge depends on its basis, and suits only a comparison of the two places.", "clean_core": {"period_ang": 8.03, "in_8.03_ang_of_line": {"rings_of_3_4_5_or_7_atoms": {"5": 4, "7": 8}, "atoms_without_their_four_usual_neighbours": {"As bonded to 3 Al and 1 As": 4}}, "shortest_and_longest_bonds_ang": {"Al–As": [2.39, 2.56], "As–As": [2.51, 2.51]}, "least_and_greatest_bond_angle_deg": [94, 133]}, "at_the_core": {"ang_from_the_core's_middle": 0.8, "side": "away from the extra half-plane (stretched)", "clean_site's_Voronoi_volume_percent_over_the_crystal's": 2.6, "clean_site's_neighbours": {"As": 4}, "electron's_potential_energy_at_the_clean_site_over_the_far_atoms'_eV": -0.67, "nearest_atoms": "4 As at 2.45–2.54 Å", "ang_off_its_site": 0.05, "host_atoms_that_moved_over_0.3_bonds": 0, "Lowdin_charge_e": 1.25, "moment_added_to_the_cell_muB": 0.0, "charge_correction_eV": 0.07, "atoms": ["Zn 0.00 0.00 0.00", "As 1.38 -1.02 -1.75", "As -2.21 -0.93 -0.57", "As 0.72 2.35 -0.38", "As 0.09 -1.05 2.31", "Al -0.43 3.18 1.60", "Al -3.35 -0.04 1.36", "Al 0.61 -3.45 1.77", "As 3.69 -1.06 -0.78", "As -2.85 2.39 1.51", "Al -0.41 3.20 -2.39", "Al -3.13 -0.03 -2.60", "As -2.21 -1.06 3.27", "Al 0.85 -3.41 -2.28", "Al 1.49 0.00 3.97", "Al -2.58 -3.35 -0.50", "Al 1.52 0.00 -4.03"]}, "in_the_perfect_crystal": {"nearest_atoms": "4 As at 2.45 Å", "ang_off_its_site": 0.0, "host_atoms_that_moved_over_0.3_bonds": 0, "Lowdin_charge_e": 1.26, "moment_added_to_the_cell_muB": 0.0, "charge_correction_eV": 0.08, "atoms": ["Zn 0.00 0.00 0.00", "As 1.16 -0.82 2.00", "As 1.16 -0.82 -2.00", "As 0.00 2.45 0.00", "As -2.31 -0.82 0.00", "Al 0.02 -0.02 3.99", "Al 2.28 3.28 0.00", "Al -2.33 -3.25 0.00", "Al 3.45 -0.02 2.02", "Al -1.14 3.28 1.98", "Al 0.02 -0.02 -3.99", "Al 1.16 -3.25 2.02", "Al -1.14 3.28 -1.98", "Al 3.45 -0.02 -2.02", "Al -3.47 -0.02 1.98", "Al 1.16 -3.25 -2.02", "Al -3.47 -0.02 -1.98"]}}, "run_times": ["r²SCAN relaxation of the host alone in the dipole's cell, with a search for lower electronic states, in our DFT code (576 atoms): 30 s on one H100.", "a search of a defect's sites and shapes, with the learned potential PET-MAD, 2 runs (576 atoms): 162 to 283 s each on 16 vCPUs (AMD EPYC, Intel Xeon).", "r²SCAN relaxation of the defect in the dipole's cell, with a search for lower electronic states, in our DFT code, 21 runs (576 atoms): 29 to 230 s each on one H100.", "relaxations with a learned potential, and not DFT, 8 runs (576 atoms): 3 to 11 s each on one shared H100.", "r²SCAN relaxation of the host after the guest has left, in the dipole's cell, with a search for lower electronic states, in our DFT code (576 atoms): 43 s on one H100.", "HSE06 single point of the defect in the dipole's cell, with a search for lower electronic states, in our DFT code, 3 runs (576 atoms): 49 to 50 s each on one H100.", "HSE06 single point of the host alone in the dipole's cell, with a search for lower electronic states, in our DFT code (576 atoms): 49 s on one H100.", "r²SCAN relaxation of carriers that the clean core traps, in the dipole's cell, with a search for lower electronic states, in our DFT code, 2 runs (576 atoms): 32 to 213 s each on one H100.", "HSE06 single point of carriers that the clean core traps, in the dipole's cell, with a search for lower electronic states, in our DFT code (576 atoms): 50 s on one H100.", "dielectric-dependent r²SCAN hybrid single point of the defect in the dipole's cell, with a search for lower electronic states, in our DFT code (576 atoms): 74 s on one H100.", "dielectric-dependent r²SCAN hybrid single point of the host alone in the dipole's cell, with a search for lower electronic states, in our DFT code (576 atoms): 77 s on one H100.", "r²SCAN relaxation of the host alone in the perfect supercell, with a search for lower electronic states, in our DFT code (576 atoms): 24 s on one H100.", "r²SCAN relaxation of the defect in the perfect supercell, with a search for lower electronic states, in our DFT code, 6 runs (576 atoms): 28 to 52 s each on one H100.", "HSE06 single point of the defect in the perfect supercell, with a search for lower electronic states, in our DFT code, 2 runs (576 atoms): 50 to 63 s each on one H100.", "HSE06 single point of the host alone in the perfect supercell, with a search for lower electronic states, in our DFT code (576 atoms): 50 s on one H100.", "dielectric-dependent r²SCAN hybrid single point of the defect in the perfect supercell, with a search for lower electronic states, in our DFT code (576 atoms): 72 s on one H100.", "dielectric-dependent r²SCAN hybrid single point of the host alone in the perfect supercell, with a search for lower electronic states, in our DFT code (576 atoms): 72 s on one H100."]}